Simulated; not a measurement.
{"formula": "YbAu", "space_group": "Pnma", "property": "electric field gradients and quadrupole couplings", "method": {"name": "r²SCAN", "program": "dft", "known_error": "These runs use's own PAW data, which differ from the ground state's."}, "notes": ["The gradients are for atoms at rest. Vzz is the tensor's principal value of largest size. A coupling is the size of eQVzz/h, for the isotope's tabulated quadrupole moment Q (Stone, IAEA, INDC(NDS)-0833, 2021).", "Spin–orbit coupling is left out, which can move the gradients at and beside Yb and Au. In our tests it moved some heavy elements' by next to nothing, and Bi's in Bi₂Se₃ by over half.", "The remaining notes are on the crystal's structure and ground state.", "r²SCAN binds trivalent Yb too weakly, by about 0.6 eV for each Yb atom beyond its usual error, and divalent YbCl₂ by 0.4, in our tests against measurement. It also puts Yb's filled 4f levels too high, which narrows the gap of a compound of divalent Yb or closes it."], "caution": "Some of these results are doubtful; see the notes after them.", "structure": {"cell": {"a": 7.293, "b": 4.549, "c": 5.777}, "sites": [["Yb", "4c", 0.181, 0.25, 0.1402], ["Au", "4c", 0.0423, 0.25, 0.6497]], "relaxed_in": "r²SCAN", "starting_structure": "a calculated one from the Materials Project"}, "values": {"sites": {"Yb": {"Vzz_1e21_V_per_m2": null}, "Au": {"Vzz_1e21_V_per_m2": 13.8, "asymmetry": 0.41, "Vzz_axis": "at 88° to its shortest bond (to Au)", "isotope": "197Au", "quadrupole_coupling_size_MHz": 183, "highest_NQR_line_MHz": 93.8}}}, "ground_state": {"method": "r²SCAN", "program": "dft", "energy_above_hull_meV_per_atom": 0, "magnetic_order": "none"}, "notes_on_the_results": {"notes": ["In 10²¹ V/m², Vzz comes out as +6.25 (asymmetry 0.87) at Yb. That isn't given as a value, since the f shell may be partly filled, and this calculation can't be relied on for which of its orbitals are filled.", "By Löwdin's projections in the DFT code, Au's d orbitals hold 9.62 electrons, and dxy + dx²−y² − (dxz + dyz)/2 − dz² is −0.01, with z along the axis of Vzz. These counts move charge from anions to cations, so they compare only between sites with like neighbours, and to about 0.03 electron. A positive imbalance makes Vzz more positive, but uneven p orbitals, which aren't counted, often outweigh it.", "The gradient at Au is less sure than the known error says. Those of linear gold(I) were 11 to 38% too small, and those of square-planar gold(III) up to 1.9 mm/s off, most of all where the measured one is near zero.", "Where the asymmetry is near 1, Vzz's sign and axis say little."]}, "run_times": {"this_property": ["r²SCAN single point with electric field gradients (8 atoms, 2,080 k-points): 1.9 min on 16 vCPUs (Intel Xeon).", "r²SCAN single point with electric field gradients on a coarser k-mesh as a check (8 atoms, 960 k-points): 81 s on 4 vCPUs (Intel Xeon).", "r²SCAN single point (8 atoms, 480 k-points): 76 s on 4 vCPUs (AMD EPYC).", "Together these used 42 vCPU-minutes."]}}